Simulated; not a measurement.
{"step": "Rh(cod)(Cp)* → Rh(cyclo[CH2CH2CHCHCH2CHCHCH])(Cp)* + H*", "covered_by": "(Cp)*, 2 in the cell, or 1.3 a nm²", "abbreviations": {"cod": "1,5-cyclooctadiene, C8H12", "Cp": "cyclopentadienyl, C5H5"}, "face": "Rh(111)", "about": "Part of a network of reactions for the thermal atomic layer deposition of Rh on itself. The slab was cut from the crystal at rev-vdW-DF2's lattice (a = 3.811 Å), and is 6.6 Å thick, with its lowest 50% of atoms held. In rev-vdW-DF2's tests of this slab with Cl, CO and an adatom, a finer k-mesh than the energies' moved an energy of adsorption by up to 0.01 eV (0.6%), a wider cell (where the site was the same) by 0.04 eV (2.1%), and more held layers by 0.06 eV (3.0%), where the percentages are of those energies' mean size. The clean slab has no moment in rev-vdW-DF2, but r²SCAN+rVV10 has a magnetic state that is 3 meV an atom lower, which isn't used.", "method": "Plane-wave PAW DFT in our DFT code. rev-vdW-DF2 made the structures and vibrations, from starts that learned potentials proposed, and r²SCAN+rVV10, optB88-vdW and RPBE are single points on those structures. optB88-vdW is close kin to rev-vdW-DF2, so their agreement shows little. RPBE has no dispersion, so it binds large fragments too weakly, to the slab and to each other. A star marks what is adsorbed. Energies are electronic, with no zero-point energy unless they say so. PET-MAD ran with D3 dispersion. The slab is Rh100, with its lowest 50 atoms held, in a cell of 1.57 nm² by 27.5 Å, with a dipole correction. Its k-mesh is 2×2 shifted for structures and 3×3 for energies, which are extrapolated from a Gaussian smearing of 0.2 eV. Each energy had a search for lower electronic states. rev-vdW-DF2's also tested for a magnet, and the other methods have spin only where it found one. In a bond or a structure the slab's atoms are marked (s) and the layer's (l), and z is from the slab's highest atom under the layer alone. Atoms count as bonded within 1.22 times the sum of their covalent radii plus 0.1 Å, and hollows of different stacking aren't told apart. Wavenumbers are with the slab held still, so by the reduced mass the stretch of a bond to one of its atoms is too low, by up to about half where that atom is much the lighter. The layer is held still too, so the stretch of a heavy atom's bond to one of its light atoms can be several times too low. The layer's copies are spectators, and whatever the equation names is added to them. Every structure has that same count, which stay whole on the slab but are arranged anew, and its energy is taken against the layer alone, as its own search arranged it, which needn't be the lowest way. What is added can squeeze the spectators into the rest of a small cell, which can cost more than on a wide face at this coverage. Only a metal atom that is added, bare or in a complex, may bond to spectators, and not if one of its ligands is their like. Any other bond to one counts as another species, and so as another step. Whether such a layer would form, or last at a process's temperature, isn't tested here. Each reactant and product is at its lowest found, in a cell of its own with the whole layer. But Rh(cod)(Cp)* was sought by landing the free molecule, so a lower form may lie behind a barrier. A path may pass through such a form, and the values still count from the given one.", "the_layer_alone_in_rev-vdW-DF2": {"copies_by_their_bonds": {"C to 1 Rh (×5)": 2}}, "search": "The learned potential PET-MAD began 18 scans and 40 guesses with the bonds half made, tried tops in 64 further arrangements of the spectators, and refined the lowest. DFT tried 3 of its lowest paths, and a lower one may exist. Moves between sites, of the spectators too, are taken to be faster than the step.", "known_errors": ["Against 15 barriers of small molecules on Ru, Rh, Ir and NiAl, derived from measurements (three are those of functionals that match molecular beams, one of them RPBE), the mean absolute error was 0.41 eV (46% of the mean size) in rev-vdW-DF2, 0.50 (55%) in r²SCAN+rVV10, 0.35 (39%) in optB88-vdW and 0.16 (18%) in RPBE. On average rev-vdW-DF2 put the 7 from the gas 0.56 eV (77%) too low, the 5 splittings on the surface 0.29 eV (31%) too low and the 3 recombinations 0.28 eV (22%) too high. In rev-vdW-DF2, 29 differences between them of over 0.2 eV (0.87 on average) were 58% off, and 86% had the right sign. So rev-vdW-DF2 missed our pass mark (0.2 eV and 25%, with differences under 50% off and 85% right in sign). RPBE met it. Trends between faces are barely tested. No measured case had a halogen, a precursor or a large ligand, or was on Mo or a silicide.", "In all 26 whole reactions that were checked against tabulated enthalpies (of metal halides, carbonyls and RuO₄), all four methods put the way from the gaseous precursor to the film too far uphill, by a mean 1.6 to 1.9 eV a molecule (47% to 57% of the mean size). Their spread doesn't show this error, and how it's shared among the steps is unknown.", "That check is of clean faces. Among spectators only two values were checked, water's binding among O on Ru and CO's barrier to burning among O on Rh (with 0.44 of a layer, against the measured 0.5), and the mean absolute error was 0.18 eV (20% of the mean size) in rev-vdW-DF2, 0.33 (37%) in r²SCAN+rVV10, 0.18 (21%) in optB88-vdW and 0.27 (30%) in RPBE. These are too few for a pass.", "A lower arrangement may exist. A fragment that is no step's reactant has seldom had such a start.", "Of 161 random states and tops on covered faces, a search twice as long from another seed found one lower by over 0.1 eV for 29 (18%), by 1.12 eV at most, and only a higher one for 25. It found one for 1 of the 2 that had none.", "In 14 random cases with no spin in the narrower cells, VASP's r²SCAN+rVV10 gave the saddles' heights over their two ends within 0.008 eV of this program's on average (1.0% of their mean size), and 0.04 eV at worst."], "outcome": "The top is a saddle that was converged on DFT's forces, with a negative curvature along its mode. DFT relaxations from its two sides gave the structures before and after it. Those could stop at 0.05 eV/Å, so either may be a shelf and no true minimum.", "top_above_the_reactants_eV": {"covered": {"rev-vdW-DF2": 0.71, "r²SCAN+rVV10": 0.76, "optB88-vdW": 0.64, "RPBE": 0.78, "range": "0.14 eV, 19% of their mean size (0.12 eV without RPBE)"}, "clean": {"rev-vdW-DF2": 0.83, "r²SCAN+rVV10": 0.88, "optB88-vdW": 0.77, "RPBE": 0.9}}, "top_above_the_free_molecule_eV": {"covered": {"rev-vdW-DF2": -0.47, "r²SCAN+rVV10": -0.8, "optB88-vdW": -0.57, "RPBE": 1.44, "range": "2.24 eV, 273% of their mean size (0.33 eV without RPBE)", "signs": "differ, but only by RPBE's"}, "clean": {"rev-vdW-DF2": -0.71, "r²SCAN+rVV10": -1.05, "optB88-vdW": -0.73, "RPBE": 1.08}}, "rise_of_the_top_from_the_clean_face_eV": {"rev-vdW-DF2": 0.24, "r²SCAN+rVV10": 0.25, "optB88-vdW": 0.16, "RPBE": 0.35, "range": "0.19 eV, 76% of their mean size (0.09 eV without RPBE)", "signs": "agree"}, "rates": {"about": "By transition-state theory, at kT/h over the highest in free energy of the top and the two sides, with no tunnelling, diffusion or count of equivalent paths. Where two fragments meet, a constant is per site, and is to be multiplied by both coverages. The adsorbate's atoms vibrate harmonically on a rigid slab, with imaginary modes and those under 50 cm⁻¹ raised to that, which understates the entropy of what is loosely bound. They leave out the layer's own vibrations and the entropy of its arrangements. The products apart have no energy here, so no rise to them is counted.", "°C": [200, 300, 400], "forward": {"rev-vdW-DF2_zero_point_change_to_the_top_eV": -0.13, "rev-vdW-DF2_prefactor_over_the_top_at_300_°C_per_s": "1.4e+13", "log10_rate_constant_per_s": {"rev-vdW-DF2": [6.9, 8.0, 8.8], "r²SCAN+rVV10": [6.4, 7.7, 8.5], "optB88-vdW": [7.7, 8.7, 9.4], "RPBE": [6.2, 7.5, 8.3], "range": [1.5, 1.2, 1.1], "range_without_RPBE": [1.3, 1.0, 0.9]}}, "from_the_gas": {"about": "Of an ideal gas that is trapped at every collision, and then either leaves or takes this step, on 15 sites a nm². It assumes a free way to where the path begins, which may be a ready hole in the layer, so the real chance may be orders of magnitude lower.", "collisions_per_site_and_s_at_10_Pa": [4900.0, 4400.0, 4100.0], "log10_chance_per_collision_if_the_way_in_is_free": {"rev-vdW-DF2": [0.0, -0.1, -0.3], "r²SCAN+rVV10": [0.0, 0.0, 0.0], "optB88-vdW": [0.0, 0.0, -0.1], "RPBE": [-18.7, -16.1, -14.3], "range": [18.7, 16.1, 14.3], "range_without_RPBE": [0.0, 0.1, 0.3]}}}, "in_rev-vdW-DF2": {"apart": {"Rh(cod)(Cp)*": "C to 1 Rh (×5)", "H*": "H to 3 Rh"}, "along_the_path": {"before": {"eV_against_the_top_on_the_structures_mesh": -0.55, "parting_C6–H8_Å": 1.12, "bonded": "no bond to the slab"}, "top": {"eV_against_the_top_on_the_structures_mesh": 0.0, "parting_C6–H8_Å": 1.54, "bonded": "C to 1 Rh; H to 1 Rh"}, "after": {"eV_against_the_top_on_the_structures_mesh": -0.57, "parting_C6–H8_Å": 2.51, "bonded": "C to 1 Rh; H to 3 Rh"}}, "at_the_top": {"bonds_to_the_slab_Å": {"C6–Rh(s)": [2.31], "H8–Rh(s)": [1.63]}, "own_bonds_Å": {"Rh1–C2": 2.13, "Rh1–C4": 2.12, "C2–C4": 1.44, "C4–C6": 1.48, "C6–C9": 1.54, "Rh1–C12": 2.15, "C9–C12": 1.52, "Rh1–C14": 2.12, "C12–C14": 1.42, "C14–C16": 1.52, "C2–C19": 1.52, "C16–C19": 1.54, "Rh1–C22": 2.28, "Rh1–C24": 2.21, "C22–C24": 1.44, "Rh1–C26": 2.27, "C24–C26": 1.44, "Rh1–C28": 2.27, "C26–C28": 1.42, "Rh1–C30": 2.28, "C22–C30": 1.42, "C28–C30": 1.44}, "bader_charge_e": 0.02, "bader_charges_e": {"Rh1": 0.49, "C2": -0.12, "C4": -0.11, "C6": -0.07, "C9": 0.05, "C12": -0.09, "C14": -0.08, "C16": 0.06, "C19": 0.04, "C22": -0.09, "C24": -0.12, "C26": -0.09, "C28": -0.09, "C30": -0.1}, "work_function_eV": {"the_layer_alone": 4.38, "with_it": 3.82}, "wavenumbers_cm-1": "856i 27 33 44 52 58 70 104 131 168 193 217 246 258 301 310 324 343 370 383 419 473 493 543 570 578 608 673 693 755 768 769 796 808 809 814 823 850 854 860 871 885 910 917 943 965 980 994 1004 1006 1039 1040 1060 1076 1103 1123 1153 1167 1194 1214 1244 1260 1266 1297 1304 1328 1329 1338 1343 1379 1393 1398 1419 1421 1436 1448 1843 2772 2814 2886 2911 2947 2949 2953 2960 2979 3014 3036 3088 3131 3140 3149 3156", "to_the_nearest_spectators_Å": ["H23–H(l) 2.27", "H3–H(l) 2.54"], "structure_Å": "Rh1 0.00 0.00 4.38; C2 -0.54 1.14 2.67; H3 -1.53 0.78 2.35; C4 0.58 0.29 2.36; H5 0.35 -0.69 1.89; C6 2.00 0.70 2.27; H7 2.65 -0.18 2.27; H8 2.59 1.73 1.28; C9 2.42 1.67 3.40; H10 2.21 2.72 3.14; H11 3.51 1.60 3.53; C12 1.70 1.28 4.69; H13 2.34 0.83 5.45; C14 0.50 1.92 5.12; H15 0.33 1.95 6.20; C16 -0.20 3.02 4.35; H17 -1.19 3.18 4.82; H18 0.34 3.98 4.43; C19 -0.42 2.65 2.87; H20 -1.33 3.14 2.48; H21 0.40 3.05 2.24; C22 0.04 -2.26 4.72; H23 0.77 -2.92 4.26; C24 -1.20 -1.84 4.14; H25 -1.58 -2.15 3.16; C26 -1.90 -1.02 5.09; H27 -2.89 -0.60 4.97; C28 -1.04 -0.86 6.21; H29 -1.26 -0.27 7.10; C30 0.16 -1.61 5.98; H31 1.00 -1.70 6.67; Rh(s) 2.06 0.91 -0.03; H(l) 2.10 -3.36 2.48; H(l) -3.87 -0.20 2.38"}}, "notes": ["In RPBE the reactant lies above the free molecule at this structure, so barriers and rates from that state mean little there."], "doubts": ["The barrier to getting through the layer from the gas has no estimate here, and may be what limits this step."], "run_times": ["a search for a fragment's layers with the learned potential PET-MAD (160 atoms): 1,438 s on 16 vCPUs (AMD EPYC).", "anneals by molecular dynamics, and relaxations with a learned potential, and not DFT (120 atoms): 133 s on one shared H100.", "relaxations with a learned potential, and not DFT (120 atoms): 1 s on one shared H100.", "rev-vdW-DF2 relaxation of a slab in our DFT code, 4 runs (120 atoms): 124 to 197 s each on 16 vCPUs (AMD EPYC).", "rev-vdW-DF2 single point on a slab in our DFT code, with a search for lower electronic states, 4 runs (120 to 151 atoms): 122 to 3,857 s each on 16 vCPUs (AMD EPYC, Intel Xeon).", "a search for a fragment's poses with the learned potential PET-MAD (131 atoms): 1,422 s on 16 vCPUs (AMD EPYC).", "a search for a step's saddles with the learned potential PET-MAD, 2 runs (131 to 151 atoms): 3,098 to 3,416 s each on 16 vCPUs (AMD EPYC, Intel Xeon).", "a search for a fragment's poses among spectators with the learned potential PET-MAD (151 atoms): 611 s on 16 vCPUs (AMD EPYC).", "rev-vdW-DF2 search for a saddle and its ends in our DFT code, with the learned potential PET-MAD choosing the steps (151 atoms): 4,555 s on 16 vCPUs (Intel Xeon).", "r²SCAN+rVV10 single point on a slab in our DFT code, with a search for lower electronic states, 2 runs (120 to 151 atoms): 479 to 489 s each on 16 vCPUs (AMD EPYC).", "optB88-vdW single point on a slab in our DFT code, with a search for lower electronic states, 2 runs (120 to 151 atoms): 167 to 272 s each on 16 vCPUs (AMD EPYC, Intel Xeon).", "RPBE single point on a slab in our DFT code, with a search for lower electronic states, 2 runs (120 to 151 atoms): 100 to 145 s each on 16 vCPUs (AMD EPYC).", "rev-vdW-DF2 force constants of an adsorbate by finite differences in our DFT code, 6 runs (151 atoms): 976 to 1,987 s each on 16 vCPUs (AMD EPYC, Intel Xeon)."]}